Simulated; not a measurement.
{"formula": "Si3N4", "space_group": "P31c", "property": "point defect", "of": {"defect": "P on N's site", "site": ["N", "6c", 0.0034, 0.6852, 0.0386]}, "method": {"name": "DD-RSH-CAM supercell at one k-point, with the atoms relaxed from where r²SCAN left them after a search in PBEsol, and corrected for its size", "program": "VASP 6.6.1, with our DFT code for the band gap and the permittivities, and pydefect 0.10.1 for the correction", "known_error": "This sort of defect wasn't checked systematically, but donors' levels deeper than 0.1 eV were 0.4 eV from measured ones on average, and anion vacancies' 0.2 eV; those tests had no relaxation in the hybrid."}, "notes": ["No charge more positive than +4 was calculated, though it may reach one, so a level may be missing. An electron that might trap itself beside it wasn't sought. Only the nearest neighbours are listed, so longer bonds may be left out. An element's sites are numbered in the order in which the structure lists them.", "The remaining notes are on the crystal's structure and ground state.", "The gap in r²SCAN is typically 20 to 30% too narrow, by our tests."], "caution": "Some of these results are doubtful; see the notes after them.", "values": {"host_band_gap_eV": 7.29, "stable_charges": [4, 3, 2, 1, 0, -2, -4], "further_charges_may_be_stable": true, "transition_levels": [{"charges": "+4/+3", "above_valence_band_eV": 0.21, "below_conduction_band_eV": 7.08}, {"charges": "+3/+2", "above_valence_band_eV": 0.27, "below_conduction_band_eV": 7.02}, {"charges": "+2/+1", "above_valence_band_eV": 1.2, "below_conduction_band_eV": 6.1}, {"charges": "+1/0", "above_valence_band_eV": 1.66, "below_conduction_band_eV": 5.64}, {"charges": "0/-2", "above_valence_band_eV": 5.72, "below_conduction_band_eV": 1.57}, {"charges": "-2/-4", "above_valence_band_eV": 7.19, "below_conduction_band_eV": 0.1}], "capture_of_a_carrier": {"charge_before": 1, "captures": "electron", "zero_phonon_line_eV": 5.64, "relaxation_energy_eV": 0.81, "mean_phonon_energy_meV": 85, "huang_rhys_factor": 9.5, "classical_barrier_to_nonradiative_capture_eV": 7.25, "emission_peak_if_radiative_eV": 4.83, "emission_width_at_300_K_eV": 0.64}}, "structure": {"cell": {"a": 7.752, "c": 5.62}, "sites": [["Si", "6c", 0.082, 0.5125, 0], ["Si", "6c", 0.0863, 0.8329, 0.2921], ["N", "2a", 0, 0, 0.2927], ["N", "2b", "1/3", "2/3", 0.9444], ["N", "6c", 0.0034, 0.6852, 0.0386], ["N", "6c", 0.0455, 0.3902, 0.2727]], "relaxed_in": "r²SCAN", "starting_structure": "a calculated one from the Materials Project"}, "ground_state": {"method": "r²SCAN", "program": "our DFT code", "energy_above_hull_meV_per_atom": 0, "magnetic_order": "none"}, "notes_on_the_results": {"notes": ["Charges from +4 to −4 were calculated, in a supercell of 84 atoms whose images lie 9.6 Å apart. There, at one mean-value k-point, away from Γ, VASP relaxed 115 defect structures with PBEsol, and then, with r²SCAN, the best at each charge that the defect held. A relaxation stops, often at its first step in the second functional, once it is predicted to gain under 4 meV more in the first or 8 meV in the second, and that gain is counted. One that runs out of steps may have up to 50 meV left. The size correction (after Kumagai and Oba) uses a static permittivity of 7.6 to 7.8 by axis. Each of three sites of N had its own search through the charges. The numbers here are for the site N3, on which the defect costs least in r²SCAN, to within 0.1 eV, in mid-gap. Of the four sites that N has, only three were calculated.", "VASP then relaxed the perfect cell and nine of the defect's structures in DD-RSH-CAM, on the same lattice. The perfect cell's atoms moved by up to 0.02 Å, which gained 0.03 eV, and the defect's structures were given the same moves beforehand. The valence-band top is the perfect cell's highest level, moved by r²SCAN's step from its k-point to the true top. The gap of 7.29 eV is DD-RSH-CAM's by our DFT code on r²SCAN's structure, plus the 0.02 eV by which relaxing widened it at the cell's k-point. DD-RSH-CAM's share of exact exchange falls from 100% at short range to 25% at long range, which is the inverse of the crystal's electronic permittivity, and is half way between at 0.3 Å.", "With r²SCAN, VASP also ran the states that are stable or nearly so in a larger supercell, of 168 atoms whose images lie 13.4 Å apart, but at a charge of +3, a carrier that was held in the first cell didn't stay localised there. So they all keep the first cell's energies, of which that state's is less sure than usual.", "As the Fermi level rises through the gap, the defect's charge goes from +4 to +3, then +2, then +1, then 0, then −2, then −4. (+4/+3) lies 0.21 eV above the valence-band top and 7.08 eV below the conduction-band bottom. (+3/+2) lies 0.27 eV above the valence-band top and 7.02 eV below the conduction-band bottom. (+2/+1) lies 1.20 eV above the valence-band top and 6.10 eV below the conduction-band bottom. (+1/0) lies 1.66 eV above the valence-band top and 5.64 eV below the conduction-band bottom. (0/−2) lies 5.72 eV above the valence-band top and 1.57 eV below the conduction-band bottom. It takes more than one electron at once (negative U), and there the charge −1 lies 0.57 eV higher. (−2/−4) lies 7.19 eV above the valence-band top and 0.10 eV below the conduction-band bottom. It takes more than one electron at once (negative U), and there the charge −3 lies 0.45 eV higher.", "Counting from the valence-band top, the study from r²SCAN's energies, in HSE06's gap of 6.1 eV, has (+2/+1) at 0.43 eV; (+1/0) at 1.13 eV; (0/−2) at 5.09 eV. That puts (+2/+1) 5.71 eV, (+1/0) 5.01 eV and (0/−2) 1.04 eV below HSE06's conduction-band bottom.", "At a charge of 0, it has 3 Si at 2.08 to 2.12 Å, where N had 3 Si at 1.73 Å, and lies 0.7 Å off the site. At a charge of +1, with one unpaired electron and 60% of the atoms' spin on one P, it has 3 Si at 2.11 to 2.16 Å, where N had 3 Si at 1.73 Å, and lies 0.5 Å off the site. At a charge of −2, it has 3 Si at 2.08 to 2.30 Å, where N had 3 Si at 1.73 Å, and lies 0.5 Å off the site, and one Si atom has moved 0.7 Å away from the defect's site. At a charge of +2, it has 1 N at 1.92 Å and 2 Si at 2.15 to 2.20 Å, where N had 3 Si at 1.73 Å, and lies 1.0 Å off the site. At a charge of +3, with one unpaired electron and 54% of the atoms' spin on one P, it has 1 N at 1.81 Å, where N had 3 Si at 1.73 Å, and lies 1.1 Å off the site, and one Si atom has moved 0.7 Å away from the defect's site.", "The defect's own relaxation in DD-RSH-CAM gained 0.11 eV at +4, 0.30 eV at +3, 0.04 eV at +2, 0.03 eV at +1, 0.02 eV at 0, 0.04 eV at −1, 0.04 eV at −2, 0.03 eV at −3 and 0.02 eV at −4.", "At a charge of +1 the defect can capture an electron from the conduction-band bottom, which frees 5.64 eV. The atoms then move, by 1.5 amu^½ Å in mass-weighted distance, and give 0.81 eV to phonons, so the emission peaks at 4.83 eV. Of that relaxation, 0.24 eV is the correction for the cell's size, mostly for the ions' polarisation beyond it. The motion and its forces are only those within the cell. By the forces that set off that motion, the phonons' mean energy is 85 meV, and so the Huang–Rhys factor is 9.5. That makes the band 0.62 eV wide at half its height in the cold, and 0.64 eV at 300 K. The two states' parabolas cross 7.3 eV up, which is the classical barrier to capture without light. Any error in DD-RSH-CAM's gap passes into these energies. Stiff modes rule the phonons' mean energy, so the Huang–Rhys factor is a lower bound. This hybrid's light wasn't checked against measurement.", "That near the valence-band top, and at so high a charge, (+4/+3) and (+3/+2) may not lie in the gap at all, given the error of the correction for the cell's size. That near the conduction-band bottom, and at so high a charge, (−2/−4) may not lie in the gap at all, given the error of the correction for the cell's size.", "The levels on the other sites are only for information, and are from r²SCAN's energies, counted from HSE06's valence-band top. On N4 it costs 0.02 eV more in mid-gap, and has (+2/+1) at 0.22 eV; (+1/0) at 1.43 eV; (0/−2) at 5.45 eV; (−2/−3) at 5.51 eV. On N1 it costs 0.82 eV more in mid-gap, and has (+2/+1) at 1.88 eV; (+1/0) at 2.29 eV; (0/−2) at 5.56 eV.", "The charge +3 is stable by only 0.03 eV, which is within this method's error, so it may not be stable at all. In the study in r²SCAN, the last hole at a charge of +4, +3 and +2 is bound hardly more deeply, if at all, than one that traps itself in the perfect crystal, which gains perhaps 0.29 eV with its self-interaction avoided. So it may belong or pass to the host, and those charges may not be stable. In the study in r²SCAN, the last electron at a charge of −4 is bound hardly more deeply, if at all, than one that traps itself in the perfect crystal, which gains 0.36 eV with its self-interaction avoided. So it may belong or pass to the host, and that charge may not be stable.", "Another form of this crystal is 3 meV per atom lower, so this one may be unstable to a distortion that this supercell can't hold."]}, "run_times": {"this_property": ["Our DFT code, r²SCAN DFPT permittivity and Born charges with their ground state (28 atoms, 36 k-points, 36-point k-mesh for the density and further k-points of its own for the field's response): 18 s on 16 vCPUs (AMD EPYC).", "Our DFT code, RPA@r²SCAN dielectric matrix at one q-point with its ground state (28 atoms, 2 k-points, 1,220 empty bands, 150 eV screening cutoff): 26 s on 16 vCPUs (AMD EPYC).", "Our DFT code, DD-RSH-CAM single point (28 atoms, 24 k-points): 44 s on 16 vCPUs (AMD EPYC).", "Our DFT code, DD-RSH-CAM's screened stand-in single point with band energies (28 atoms, 24 k-points, bands at 1 k-point): 56 s on 16 vCPUs (AMD EPYC).", "Our DFT code, r²SCAN single point (28 atoms, 36 k-points): 8 s on 4 vCPUs (AMD EPYC).", "Our DFT code, HSE06 single point with band energies (28 atoms, 24 k-points, bands at 1 k-point): 51 s on 16 vCPUs (AMD EPYC).", "Our DFT code, r²SCAN single point with band energies (28 atoms, 80 k-points, bands at 4 k-points): 10 s on 4 vCPUs (AMD EPYC).", "Our DFT code, r²SCAN DFPT Γ-point phonons, permittivity and Born charges with their ground state (28 atoms, 36 k-points, 36-point k-mesh for the density and further k-points of its own for the field's response): 52 s on 16 vCPUs (AMD EPYC).", "pydefect, finite-size charge corrections, 144 runs: 2 to 4 s each on 4 vCPUs, summing to 5.3 min.", "Its runs, timed or not, include those on the perfect crystal, and the semilocal search for the defect's structures."]}}